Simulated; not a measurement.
{"formula": "Cr4Ir5Zn", "space_group": "P4/mmm", "property": "Mössbauer parameters", "of": {"nucleus": "193Ir"}, "method": {"name": "r²SCAN", "program": "dft", "known_error": "These runs use the DFT code's usual PAW data, as the ground state did."}, "notes": ["The hyperfine field rests on the calculated magnetic order, leaves out its orbital and dipolar parts, which can be as large, and isn't given as a value. It has hardly been tested at this nucleus, and may be several times off.", "Spin–orbit coupling is left out, which can move the gradients at and beside Ir. In our tests it moved some heavy elements' by next to nothing, and Bi's in Bi₂Se₃ by over half.", "The gradients are those of the magnetic state, whose order, uneven filling of the orbitals or slight distortion can give a site a gradient or an asymmetry that the structure's symmetry forbids.", "The remaining notes are on the crystal's structure and ground state.", "r²SCAN puts the magnetic metals Cr, Fe and Co too low in energy beside many of their compounds, so one that has been made can seem unstable, most of all where that element is among its competing phases.", "r²SCAN can give a metal moments that are too large, or that the real one lacks, and can choose the wrong order.", "r²SCAN's large moments on Cr made several metals' volumes over 5% too large in our tests."], "values": {"sites": {"Ir1": {"isomer_shift_mm_per_s": 1.12, "quadrupole_splitting_mm_per_s": 1.58, "Vzz_1e21_V_per_m2": 10.3, "asymmetry": 0, "Vzz_axis": "along c", "contact_hyperfine_field_T": null}, "Ir2": {"isomer_shift_mm_per_s": 1.09, "quadrupole_splitting_mm_per_s": 1.78, "Vzz_1e21_V_per_m2": 11.6, "asymmetry": 0, "Vzz_axis": "along c", "contact_hyperfine_field_T": null}, "Ir3": {"isomer_shift_mm_per_s": 0.58, "quadrupole_splitting_mm_per_s": 2.6, "Vzz_1e21_V_per_m2": 16.8, "asymmetry": 0, "Vzz_axis": "along c", "contact_hyperfine_field_T": null}}, "mean_isomer_shift_mm_per_s": 0.89}, "structure": {"cell": {"a": 2.736, "c": 18.165}, "sites": [["Cr", "2g", 0, 0, 0.1006], ["Cr", "2g", 0, 0, 0.3029], ["Ir", "1c", 0.5, 0.5, 0], ["Ir", "2h", 0.5, 0.5, 0.2013], ["Ir", "2h", 0.5, 0.5, 0.3987], ["Zn", "1b", 0, 0, 0.5]], "relaxed_in": "r²SCAN", "starting_structure": "a calculated one from the Alexandria database"}, "ground_state": {"method": "r²SCAN", "program": "dft", "energy_above_hull_meV_per_atom": 17, "magnetic_order": "antiferromagnetic"}, "notes_on_the_results": {"notes": ["The parameters are for atoms at rest. Velocities are for the γ ray of 73 keV. The splitting has the sign of eQVzz, for the ground level's tabulated quadrupole moment Q of +751 mb (Stone, IAEA, INDC(NDS)-0833, 2021). A site's number counts its element's sites in the structure's order.", "At Ir1 the calculation gives a contact hyperfine field of zero.", "At Ir2 the calculation gives a contact hyperfine field of zero.", "At Ir3 the calculation gives a contact hyperfine field of zero.", "By Löwdin's projections in the DFT code, Ir1's d orbitals hold 7.96 electrons, and dxy + dx²−y² − (dxz + dyz)/2 − dz² is −0.07, with z along the axis of Vzz; Ir2's d orbitals hold 7.96 electrons, and dxy + dx²−y² − (dxz + dyz)/2 − dz² is −0.09, with z along the axis of Vzz; Ir3's d orbitals hold 8.13 electrons, and dxy + dx²−y² − (dxz + dyz)/2 − dz² is −0.11, with z along the axis of Vzz. These counts move charge from anions to cations, so they compare only between sites with like neighbours, and to about 0.03 electron. A positive imbalance makes Vzz more positive, but uneven p orbitals, which aren't counted, often outweigh it.", "The isomer shift is against Ir metal, from the density at the nucleus by a straight line that is fitted to the measured shifts of 7 sites. So few sites make the known error itself unsure, and five of them are complex ions, which we calculated in salts of our own choice."]}, "run_times": {"this_property": ["r²SCAN single point with electric field gradients (20 atoms, 676 k-points, spin-polarised): 56 s on 16 vCPUs (AMD EPYC).", "r²SCAN single point with electric field gradients on a coarser k-mesh as a check (20 atoms, 324 k-points, spin-polarised): 4.9 min on 4 vCPUs (Intel Xeon).", "r²SCAN single point (20 atoms, 324 k-points, spin-polarised): 44 s on 16 vCPUs (AMD EPYC).", "Together these used 46 vCPU-minutes."]}}